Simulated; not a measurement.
{"formula": "Pd3Ag4Au4", "space_group": "Immm", "property": "orbital make-up of the electronic states", "method": {"name": "r²SCAN, with Löwdin's projections of the states", "program": "our DFT code", "known_error": "In our tests on 61 crystals, our DFT code and VASP agreed within 0.05 eV on a centre and 1 point on a share nine times in ten, but another choice of orbitals often changes a share by 10 to 60% of itself, and typically moves a centre by 0.1 eV, or by 0.3 for an early metal's d and 0.7 for a metal's p."}, "notes": ["Our DFT code projects the states on free atoms' orbitals, made orthogonal by Löwdin's method, and our own script averages over energy, so counts and shares are approximate.", "A shell's centre is the mean energy of the middle 80% of its filled states, over all its element's atoms, and its marks are the means around their 10% and 90% points. Its count includes its share of the bonds, so a formally empty shell has one too.", "Energies are from the Fermi level, and states are counted down to −12 eV. A shell may have gaps between its marks, so its centre is a mean and needn't be a level. Weight in a distant band can pull a mark far out, and the centre too.", "Densities of states are of both spins, and are converged to about 5%, except beside narrow peaks and in dips. Those at the Fermi level are averaged over about 0.1 eV, so beside a steep edge they take in its tail.", "These states are calculated without spin–orbit coupling, which would split Au 5d."], "caution": "Some of these results are doubtful; see the notes after them.", "values": {"filled_shells": {"Pd 4d": {"electrons_per_atom": 9.5, "centre_eV": -2.06, "lower_mark_eV": -4.7, "upper_mark_eV": -0.8}, "Ag 4d": {"electrons_per_atom": 9.9, "centre_eV": -4.55, "lower_mark_eV": -6.1, "upper_mark_eV": -2.8}, "Au 5d": {"electrons_per_atom": 9.8, "centre_eV": -4.2, "lower_mark_eV": -5.9, "upper_mark_eV": -2.0}}, "states_at_the_fermi_level_per_eV_per_atom": 0.28, "mean_states_per_eV_per_atom_in_ranges_from_the_fermi_level": {"−1.5 to 0 eV": 1.01, "−0.3 to 0 eV": 0.3, "0 to 0.3 eV": 0.3, "0 to 1.5 eV": 0.27}, "shares_at_the_fermi_level_percent": {"Pd 4d": 30, "Au 5d": 12, "Ag 4d": 5, "the rest": 52}, "states_at_the_fermi_level_per_eV_per_atom_of_its_element": {"Pd 4d": 0.31, "Ag 4d": 0.043, "Au 5d": 0.092}}, "structure": {"cell": {"a": 2.863, "b": 4.044, "c": 31.582}, "sites": [["Pd", "2a", 0, 0, 0], ["Pd", "4i", 0, 0, 0.3642], ["Ag", "4i", 0, 0, 0.0908], ["Ag", "4i", 0, 0, 0.2735], ["Au", "4i", 0, 0, 0.1804], ["Au", "4i", 0, 0, 0.455]], "relaxed_in": "r²SCAN", "starting_structure": "a calculated one from the Alexandria database"}, "ground_state": {"method": "r²SCAN", "program": "our DFT code", "energy_above_hull_meV_per_atom": 12, "magnetic_order": "none"}, "notes_on_the_results": {"notes": ["Within 1.5 eV of the Fermi level the density of states, per eV and atom and averaged over about 0.1 eV, is highest (1.91) at −1.25 eV. Within 1.5 eV of the Fermi level it is lowest (0.24) at +1.30 eV.", "The rest of the states lies in shells that aren't named, such as most elements' outer s, or in no orbital, as between the atoms. At the Fermi level it is so large that the named shells are a poor description. Most metals' empty p shells aren't projected on, so their neighbours' counts and shares take in part of that weight."]}, "run_times": {"this_property": ["Our DFT code, r²SCAN single point with density of states (11 atoms, 12×12×12 k-mesh, 23×23×23 k-mesh for the density of states): 2.4 min on 16 vCPUs (AMD EPYC)."]}}